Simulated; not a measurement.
{"formula": "LiUCl5", "space_group": "C2/c", "property": "magnetic ground state among collinear orders", "method": {"name": "r²SCAN+U (U = 1 eV on uranium)", "program": "dft", "known_error": "On oxides and halides of Ce and uranium we have tested it on only two measured magnets, which are too few to give its error."}, "notes": ["The moments are spins alone, and a site's is that within a sphere whose radius is about 0.4 of its atom's shortest bond.", "The values with spin–orbit coupling rest on a further run, with no atom moved and the spins started along c. All the others leave it out. A small change in an actinide's spin doesn't show that the coupling matters little.", "The moments on uranium are the spins alone, without the orbital moment, which opposes the spin and is usually as large or larger. The real moments on uranium, and their order, may be quite different, or they may vanish.", "In our tests on UO₂, CeO₂ and CeF₃, the gap in r²SCAN+U was about 1 to 3 eV too narrow (against the measured gaps in Chen and Kaltsoyannis, J. Phys. Chem. C 126, 11426, 2022; Lukens et al., Chemical Science, 2023; and Itoh et al., Journal of Luminescence, 2009).", "With spin–orbit coupling a gap in r²SCAN+U is usually too narrow, so it needn't be nearer the real one than the gap without."], "caution": "Some of these results are doubtful; see the notes after them.", "structure": {"cell": {"a": 10.385, "b": 9.534, "c": 10.077, "beta": 118.48}, "sites": [["Li", "4e", 0, 0.1429, 0.25], ["U", "4c", 0.25, 0.25, 0], ["Cl", "4e", 0, 0.6675, 0.25], ["Cl", "8f", 0.1244, 0.2995, 0.1647], ["Cl", "8f", 0.1619, -0.0091, 0.9628]], "relaxed_in": "r²SCAN+U (U = 1 eV on uranium)", "starting_structure": "a calculated one from the Alexandria database"}, "values": {"magnetic_order": "ferromagnetic", "kind_of_order_is_decided_in_this_method": false, "net_moment_μB_per_formula_unit": 2.0, "magnetisation_T": 0.11, "site_moments_μB": {"U": 1.87}, "with_spin_orbit": {"sizes_of_spin_moments_μB": {"U": 1.77}, "net_spin_moment_μB_per_formula_unit": 1.9}, "without_it_on_the_same_k_points": {"sizes_of_spin_moments_μB": {"U": 1.87}, "net_spin_moment_μB_per_formula_unit": 2.0}, "list_of_orders": [{"order": "spins opposed in none of the U–U pairs at 5.23 Å, all at 6.94 Å and all at 7.05 Å", "energy_meV_per_magnetic_atom": 0.0}, {"order": "parallel spins", "energy_meV_per_magnetic_atom": 0}, {"order": "spins opposed in half of the U–U pairs at 5.23 Å, half at 6.94 Å and half at 7.05 Å", "energy_meV_per_magnetic_atom": 0.1}, {"order": "spins opposed in half of the U–U pairs at 5.23 Å, half at 6.94 Å and all at 7.05 Å", "energy_meV_per_magnetic_atom": 0.2}, {"order": "spins opposed in all of the U–U pairs at 5.23 Å, all at 6.94 Å and none at 7.05 Å", "energy_meV_per_magnetic_atom": 0.4}]}, "ground_state": {"method": "r²SCAN+U", "program": "dft", "energy_above_hull_meV_per_atom": 34}, "notes_on_the_results": {"notes": ["By their coarse meshes of k-points, the list's energies can be several meV off.", "The lowest orders that were compared lie within 1 meV per magnetic atom of each other, so in this method the crystal would order only below about 10 K, if at all, unless other pairs of spins couple more strongly.", "The magnetic order is undecided, since the lowest states are too close to rank with confidence. One of them has opposed spins and no net moment, and the values are for another. The pairs that Cl bridges at over 140° are U–Cl–U at 5.23 Å (147°).", "This is the lowest state found from eight collinear starts. The list's distances and energies, per U, are from rougher runs with fewer k-points, on the structure relaxed from parallel spins. With the full k-points, and relaxed only where that promised a gain, the best other state lies within 0.1 meV per U of it. In the rougher runs, an opposed order at +0.4 meV per U has a gap in r²SCAN+U that is 0.15 eV wider than parallel spins'. The list leaves out further states, from +0.2 up.", "The electrons with a U may settle in several states, and this is the lowest that a search found in this cell."]}}